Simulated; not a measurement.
{"formula": "La4N2Se3", "space_group": "C2/c", "property": "point defect", "of": {"defect": "C on N's site"}, "method": {"name": "HSE06 supercell at one k-point, with the atoms held where r²SCAN+rVV10 left them after a search in PBEsol, and corrected for its size", "program": "VASP 6.6.1, with our DFT code for the band gap and the permittivities, and pydefect 0.10.1 for the correction"}, "notes": ["Charges from +3 to −1 were calculated, in a supercell of 54 atoms whose images lie 10.3 Å apart. There, at one mean-value k-point, away from Γ, VASP relaxed 18 defect structures with PBEsol, and then, with r²SCAN+rVV10, the best at each charge that the defect held. A relaxation stops, often at its first step in the second functional, once it is predicted to gain under 4 meV more in the first or 8 meV in the second, and that gain is counted. One that runs out of steps may have up to 50 meV left. The size correction (after Kumagai and Oba) uses a static permittivity of 15 to 23 by axis.", "Only the nearest neighbours are listed, so longer bonds may be left out.", "The remaining notes are on the crystal's structure and ground state.", "The gap in r²SCAN+rVV10 is typically 20 to 30% too narrow, by our tests."], "caution": "Some of these results are doubtful; see the notes after them.", "structure": {"cell": {"a": 13.347, "b": 10.342, "c": 6.57, "beta": 89.96}, "sites": [["La", "8f", 0.1255, 0.1816, 0.0295], ["La", "8f", 0.1647, 0.422, 0.5741], ["N", "8f", 0.2058, 0.3745, 0.9164], ["Se", "4e", 0, 0.4031, 0.25], ["Se", "8f", 0.1162, 0.1308, 0.5356]], "relaxed_in": "r²SCAN+rVV10", "starting_structure": "a calculated one from the Materials Project"}, "values": {"host_band_gap_eV": 2.39, "stable_charges": null, "transition_levels": [{"charges": "+3/+2", "above_valence_band_eV": 1.58, "below_conduction_band_eV": 0.81}, {"charges": "+2/-1", "above_valence_band_eV": null, "below_conduction_band_eV": null}]}, "ground_state": {"method": "r²SCAN+rVV10", "program": "our DFT code", "energy_above_hull_meV_per_atom": 0, "magnetic_order": "none"}, "notes_on_the_results": {"notes": ["VASP then ran HSE06 on five of the defect's structures and on the perfect cell, with the atoms held. Those are the states that were stable in r²SCAN or might become so, and the hybrid hasn't tested any other charge. The valence-band top is the perfect cell's highest level, moved by r²SCAN's step from its k-point to the true top, and the gap of 2.4 eV is HSE06's by our DFT code.", "The study in r²SCAN has these doubts. The closed shell at a charge of +1 came out unstable beside a stable open one, from whose structure it wasn't started. So a lower form or spin of it may have been missed, and its energy and levels aren't settled. That charge may be the lowest in mid-gap, so the energy there isn't settled. The hybrid ran only on its structures, so a level beside a charge of +1 isn't settled here either.", "As the Fermi level rises through the gap, the defect's charge seems to go from +3 to +2, then −1. (+3/+2) lies 1.58 eV above the valence-band top and 0.81 eV below the conduction-band bottom. (+2/−1) isn't settled, and came out 1.62 eV above the valence-band top and 0.76 eV below the conduction-band bottom. It takes more than one electron at once (negative U), and there the charge +1 lies 0.18 eV higher and 0 lies 0.25 eV higher.", "Counting from the valence-band top, the study from r²SCAN+rVV10's energies, in the same gap, has (+3/+2) at 1.47 eV; (+2/−1) at 1.54 eV. Not all of that study's levels are settled.", "At a charge of −1, it has 4 La at 2.38 to 2.41 Å, where N had 4 La at 2.35 to 2.41 Å. At a charge of +2, with one unpaired electron and 64% of the atoms' spin on one C, one N and two La, it has 1 N at 1.33 Å and 2 La at 2.46 to 2.49 Å, where N had 4 La at 2.35 to 2.41 Å (of which 2 La are now 2.71 to 3.12 Å away), and lies 0.9 Å off the site, and one N atom has moved 1.0 Å towards the defect's site. At a charge of +3, it has 1 N at 1.28 Å and 1 La at 2.53 Å, where N had 4 La at 2.35 to 2.41 Å (of which 3 La are now 2.57 to 2.90 Å away), and lies 0.7 Å off the site, and one N atom has moved 1.0 Å towards the defect's site.", "Much of the conduction-band bottom lies on La, whose 4f levels r²SCAN+rVV10 misplaces, so the defect's levels are less sure than usual.", "Another form of this crystal is 2 meV per atom lower, so this one may be unstable to a distortion that this supercell can't hold."], "on_the_method": {"known_error": "Only two deep acceptors' levels were checked, which were 0.06 and 0.13 eV deeper than measured."}}, "run_times": {"this_property": ["Our DFT code, r²SCAN single point (18 atoms, 24 k-points): 17 s on 4 vCPUs (AMD EPYC).", "Our DFT code, r²SCAN single point (18 atoms, 90 k-points): 15 s on 16 vCPUs (AMD EPYC).", "Our DFT code, r²SCAN single point with band energies, 3 runs (18 atoms, 24 k-points): from 12 s (bands at 63 k-points) to 19 s (bands at 66 k-points) on 16 vCPUs, summing to 46 s.", "Our DFT code, r²SCAN single point with band energies (18 atoms, 24 k-points, bands at 15 k-points): 21 s on 4 vCPUs (AMD EPYC).", "Our DFT code, HSE06 single point with band energies (18 atoms, 36 k-points, bands at 5 k-points): 4.5 min on 32 vCPUs (AMD EPYC).", "Our DFT code, r²SCAN single point with band energies (18 atoms, 50 k-points, bands at 4 k-points): 31 s on 4 vCPUs (AMD EPYC).", "Our DFT code, r²SCAN DFPT Γ-point phonons, permittivity and Born charges with their ground state (18 atoms, 32 k-points, further k-points of its own for the field's response): 83 s on 16 vCPUs (AMD EPYC).", "pydefect, finite-size charge corrections, 23 runs: 2 to 4 s each on 4 vCPUs (AMD EPYC), summing to 52 s.", "Its runs, timed or not, include those on the perfect crystal, and the semilocal search for the defect's structures."]}}